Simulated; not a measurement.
{"formula": "CeVO4Cl", "space_group": "C2/m", "property": "relaxed structure and formation energy", "method": {"name": "r²SCAN", "program": "dft", "known_error": "On oxides and halides in our tests, it missed measured formation enthalpies by 0.07 eV per atom and volumes by 1% on average. Its competing phases and elements may have used any of our builds. Put on one zero, their energies agreed within 0.13 meV per atom in nine of ten, but about one magnetic run in fifty ended in another state."}, "notes": ["A learned potential took the relaxation's first steps, and DFT finished it. No distortion of lower symmetry was looked for, except any that an order of spins or orbitals brings, so the crystal may be unstable against one.", "The hull is built from a list of measured and predicted phases of these elements, in the same method. Most of those were relaxed by a learned potential and then loosely by DFT, which in a few left the potential's cell as it was.", "In our tests the cohesive energies of 22 transition metals missed by 0.4 eV per atom on average, and a compound carries its elements' errors in proportion.", "A label such as O1 counts that element's sites, in the structure's order.", "The formation energy is relative to fcc Ce, bcc V, O₂ molecules and Cl₂ molecules.", "Our list of phases has no other structure of this formula, so none was compared.", "The gap in r²SCAN is typically 20 to 30% too narrow, by our tests."], "structure": {"cell": {"a": 10.136, "b": 7.108, "c": 6.718, "beta": 106.1}, "sites": [["Ce", "4i", 0.2341, 0, 0.1277], ["V", "4i", 0.3628, 0, 0.7291], ["O", "4i", 0.2851, 0, 0.4725], ["O", "4i", 0.4654, 0, 0.2243], ["O", "8j", 0.1917, 0.3145, 0.1453], ["Cl", "4i", 0.0165, 0, 0.7661]], "relaxed_in": "r²SCAN", "before_relaxation": {"source": "a calculated one from the Alexandria database", "space_group": "C2/m", "cell": {"a": 10.255, "b": 7.192, "c": 6.808, "beta": 106.36}, "sites": [["Ce", "4i", 0.2347, 0, 0.1277], ["V", "4i", 0.362, 0, 0.7286], ["O", "4i", 0.2859, 0, 0.4688], ["O", "4i", 0.464, 0, 0.2195], ["O", "8j", 0.1948, 0.3135, 0.1478], ["Cl", "4i", 0.0147, 0, 0.7705]]}}, "values": {"formation_energy_eV_per_atom": -2.881, "energy_above_hull_meV_per_atom": 0, "cohesive_energy_eV_per_atom": 5.92, "band_gap_eV": 1.37, "gap_is_direct": false, "least_direct_gap_eV": 1.42, "density_g_per_cm3": 4.15, "volume_Å3_per_atom": 16.61, "magnetic_order": "none", "dimensions_of_bonding": 3, "is_polar": false, "nearest_neighbours_Å": {"V–O": 1.68, "Ce–O": 2.23, "Ce–Cl": 2.79}, "neighbours": {"Ce": "6 O at 2.23 to 2.54 Å and 2 Cl at 2.79 and 2.82 Å [CeO₆Cl₂ triangular dodecahedron]", "V": "4 O (2 at 1.68 and 2 at 1.74 Å) [VO₄ tetrahedron, angles 99 to 112°]", "O1": "1 V at 1.68 Å and 1 Ce at 2.23 Å", "O2": "1 V at 1.68 Å and 1 Ce at 2.25 Å", "O3": "1 V at 1.74 Å and 2 Ce at 2.29 and 2.54 Å", "Cl": "2 Ce at 2.79 and 2.82 Å (109° apart)"}, "shortest_distances_of_other_pairs_Å": {"Ce–V": 3.29, "V–V": 3.92, "Ce–Ce": 4.0}, "lowest_mixture_of_other_formulas": [{"formula": "CeV4O12", "space_group": "I4_1/acd", "share_of_atoms": 0.607, "formation_energy_eV_per_atom": -2.714, "structure_is_by_analogy": true}, {"formula": "CeOCl2", "space_group": "Pbam", "share_of_atoms": 0.286, "formation_energy_eV_per_atom": -2.818, "structure_is_by_analogy": true}, {"formula": "CeO2", "space_group": "Fm-3m", "share_of_atoms": 0.107, "formation_energy_eV_per_atom": -3.718, "structure_is_from": "the Materials Project"}], "energy_above_that_mixture_meV_per_atom": -30}, "notes_on_the_results": {"notes": ["Through its 6 O and 2 Cl, Ce shares edges with 3 Ce and 1 V, and corners with 4 V. Through its 4 O, V shares an edge with 1 Ce, and corners with 4 Ce.", "The relaxed crystal is itself among the listed phases, one from Alexandria.", "No moments survive from a start with parallel spins.", "The band gap is indirect, from Γ to the zone-boundary point k = (0, 0, 0.5). The least direct gap lies at Γ. Here k is in the reciprocal axes of the conventional cell."]}, "run_times": {"relaxation_and_ground_state": ["The learned potential PET-OMat, first guess at the structure, which DFT may not use (14 atoms): 11 s on 4 vCPUs (AMD EPYC).", "r²SCAN single point (14 atoms, 48 k-points, spin-polarised): 23 s on 4 vCPUs (Intel Xeon).", "r²SCAN single point (14 atoms, 180 k-points): 8 s on 16 vCPUs (AMD EPYC).", "r²SCAN relaxation (14 atoms, 48 k-points, 7 steps): 8 s on 16 vCPUs (AMD EPYC).", "r²SCAN single point with band energies, 2 runs (14 atoms, 48 k-points): 9 s (bands at 107 k-points) and 9 s (bands at 73 k-points) on 16 vCPUs (AMD EPYC).", "Together these used 11 vCPU-minutes."]}}